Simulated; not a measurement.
{"formula": "Cs2Al2Si3O10", "space_group": "Fdd2", "property": "surface energy and band edges", "of": {"face": "(1 0 0)", "termination": "O, with Si at 0.11 Å beneath it as cut"}, "method": {"name": "r²SCAN on a slab", "program": "dft"}, "notes": ["The cut breaks 16.0 Cs–O (3.18 to 3.80 Å) and 3.2 Si–O (1.62 Å) bonds per nm², for the two new faces together.", "The slab is bare and stoichiometric. A learned potential (PET-OMat) chose its cut and starting positions, from which r²SCAN relaxed it, with its middle held.", "The remaining notes are on the crystal's structure and ground state.", "The gap in r²SCAN is typically 20 to 30% too narrow, by our tests."], "caution": "Some of these results are doubtful; see the notes after them.", "structure": {"cell": {"a": 17.916, "b": 19.001, "c": 6.565}, "sites": [["Cs", "16b", 0.0447, 0.1932, 0], ["Al", "16b", 0.0442, 0.0892, 0.494], ["Si", "8a", 0, 0, 0.8777], ["Si", "16b", 0.0965, 0.4608, 0.7532], ["O", "16b", 0.0455, 0.0564, 0.7432], ["O", "16b", 0.0471, 0.4132, 0.9041], ["O", "16b", 0.0595, 0.4579, 0.5229], ["O", "16b", 0.0702, 0.1781, 0.4876], ["O", "16b", 0.1027, 0.0414, 0.3305]], "relaxed_in": "r²SCAN", "starting_structure": "a calculated one from the Materials Project", "slab": {"atoms": 68, "thickness_A": 17.9, "surface_cell": {"a": 6.56, "b": 10.05, "gamma": 109.1}}}, "values": {"surface_energy_J_per_m2": null, "ionisation_energy_eV": null, "electron_affinity_eV": null}, "ground_state": {"method": "r²SCAN", "program": "dft", "energy_above_hull_meV_per_atom": 13, "magnetic_order": "none"}, "notes_on_the_results": {"notes": ["More than 3.5 Å below the face, neighbouring atoms move 0.6 Å against each other as the slab relaxes, so it may no longer be a piece of this crystal. So its figures are unreliable, and none is given as a value."], "on_the_method": {"known_error": "None applies, since it gives no value."}}, "run_times": {"this_property": ["The learned potential PET-OMat, first guess at the structure, which DFT may not use (34 atoms): 12 s on 4 vCPUs (AMD EPYC).", "The learned potential PET-OMat, screening and relaxations of candidate slabs, 4 runs: from 2.4 min (at most 128 atoms, 1 face) to 18 min (at most 128 atoms, 9 faces) on 16 vCPUs (AMD EPYC), summing to 40 min.", "r²SCAN relaxation in a fixed cell, 5 runs (6 k-points, cell with vacuum): from 35 s (68 atoms, 8 steps) to 3.4 min (68 atoms, 30 steps) on 16 vCPUs (Intel Xeon), summing to 7.4 min.", "r²SCAN single point, 6 runs (cell with vacuum): from 25 s (68 atoms, 4 k-points) to 70 s (102 atoms, 12 k-points) on 16 vCPUs (Intel Xeon), summing to 4.3 min.", "r²SCAN single point, 3 runs (34 atoms): from 32 s (32 k-points) to 64 s (36 k-points) on 4 vCPUs (Intel Xeon), summing to 2.2 min.", "r²SCAN single point with band energies (102 atoms, 12 k-points, bands at 17 k-points, cell with vacuum): 3.7 min on 16 vCPUs (Intel Xeon).", "r²SCAN single point with band energies, 2 runs (34 atoms, bands at 1 k-point): 19 s (12 k-points) and 27 s (24 k-points) on 4 vCPUs (Intel Xeon).", "HSE06 single point with band energies (34 atoms, 12 k-points, bands at 2 k-points): 61 s on 16 vCPUs (Intel Xeon).", "HSE06 single point (68 atoms, 4 k-points, cell with vacuum): 79 s on 16 vCPUs (Intel Xeon).", "Together these used 16 vCPU-hours.", "These runs were for 4 cuts of its faces together."]}}